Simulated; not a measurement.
{"formula": "PtCu4Zn3", "space_group": "Pmma", "property": "plasma frequency and Fermi velocity", "method": {"name": "r²SCAN", "program": "The DFT code and BoltzTraP2 26.3.1", "known_error": "In our tests on 28 metals, its plasma frequencies missed the measured ones by 13% in the median and were mostly too high, most of all in the magnets Fe and FeSn, at 1.7 and 2.6 times the measured."}, "notes": ["BoltzTraP2 interpolated the bands from 3000 irreducible k-points. The sums over the Fermi surface are at 300 K, without spin–orbit coupling. The plasma frequency is Drude's, unscreened. All electrons are taken to have one mean free path λ, which isn't calculated. Correlations that make electrons heavier are left out."], "values": {"plasma_frequency_eV": 6.44, "rms_fermi_velocity_1e5_m_per_s": 8.45, "resistivity_times_mean_free_path_1e-16_ohm_m2": 10.4, "lowest_plasma_frequency_eV": 6.05, "highest_plasma_frequency_eV": 6.66, "resistivity_times_mean_free_path_along_best_axis_1e-16_ohm_m2": 9.73, "resistivity_times_mean_free_path_along_worst_axis_1e-16_ohm_m2": 12.0}, "structure": {"cell": {"a": 8.523, "b": 5.305, "c": 4.508}, "sites": [["Pt", "2a", 0, 0, 0], ["Cu", "4h", 0, 0.2557, 0.5], ["Cu", "4k", 0.25, 0.255, 0.1674], ["Zn", "2b", 0, 0.5, 0], ["Zn", "2e", 0.25, 0, 0.6575], ["Zn", "2f", 0.25, 0.5, 0.6541]], "relaxed_in": "r²SCAN", "starting_structure": "a calculated one from the Alexandria database"}, "ground_state": {"method": "r²SCAN", "program": "dft", "energy_above_hull_meV_per_atom": 57, "magnetic_order": "none"}, "notes_on_the_results": {"notes": ["The plasma frequency is 6.66 eV along a, 6.59 along c and 6.05 along b, with a root mean square of 6.44. On their own k-mesh, these sums have 0.28 states per eV and atom at the Fermi level.", "The resistivity times λ is 9.73 × 10⁻¹⁶ Ω m² along a, 9.87 along c and 12.0 along b, with a harmonic mean of 10.4."]}, "run_times": {"this_property": ["r²SCAN single point with band energies, 14 runs (16 atoms, 224 k-points): from 11 s (bands at 80 k-points) to 64 s (bands at 320 k-points) on 16 vCPUs (Intel Xeon), summing to 9.8 min.", "BoltzTraP2, band interpolation and Boltzmann transport, 5 runs (16 atoms, 9 bands): from 11 s (80 irreducible k-points) to 77 s (3,000 irreducible k-points) on 4 vCPUs (Intel Xeon), summing to 2.3 min.", "Together these used 2.8 vCPU-hours."]}}